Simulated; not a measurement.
{"formula": "K2MnSe2S", "space_group": "P-1", "property": "effective masses", "method": {"name": "r²SCAN+rVV10 without spin–orbit coupling or phonons, as the bare bands' conductivity masses, averaged over each edge's carriers at 300 K", "program": "The DFT code and BoltzTraP2 26.3.1"}, "notes": ["A carrier's mass is the harmonic mean over directions.", "The distance to the next band is the least at one k-point, among the states within 0.1 eV of the edge.", "The moments are held in their order, which a real crystal may have lost at 300 K. Another order, even of nearly the same energy, can halve or double a heavy mass.", "Values are capped at 50 mₑ. A heavier mass is only rough, and the interpolation's noise can make it far too light.", "The remaining notes are on the crystal's structure and ground state.", "Without a U, the gap in r²SCAN+rVV10 of a compound with moments on an open d shell can be several times too narrow.", "r²SCAN+rVV10 can choose the wrong magnetic order, or give one to a crystal that really has none."], "caution": "Some of these results are doubtful; see the notes after them.", "structure": {"cell": {"a": 6.662, "b": 6.96, "c": 8.67, "alpha": 71.2, "beta": 70.95, "gamma": 67.11}, "sites": [["K", "2i", 0.0905, 0.1821, 0.1427], ["K", "2i", 0.3497, 0.5418, 0.3221], ["Mn", "2i", 0.3807, 0.0444, 0.6669], ["Se", "2i", 0.1583, 0.3633, 0.7343], ["Se", "2i", 0.3833, 0.8136, 0.9204], ["S", "2i", 0.2876, 0.9432, 0.488]], "relaxed_in": "r²SCAN+rVV10", "starting_structure": "a calculated one from the Open Quantum Materials Database"}, "values": {"electron_mass_mₑ": 8.1, "electron_masses_by_direction_mₑ": {"at 6° from [10−1]": 4.3, "at 13° from [110]": 10, "at 25° from [1−11]": 25}, "electron_density_of_states_mass_mₑ": 8.4, "effective_density_of_conduction_states_at_300_K_per_cm3": 6.1e+20, "distance_to_the_next_conduction_band_of_its_spin_eV": 0.01, "hole_mass_mₑ": 7.7, "hole_masses_by_direction_mₑ": {"at 3° from [01−1]": 3.0, "at 6° from a": 23, "at 20° from [1−1−1]": "over 50"}, "hole_density_of_states_mass_mₑ": 8.7, "effective_density_of_valence_states_at_300_K_per_cm3": 6.4e+20, "distance_to_the_next_valence_band_of_its_spin_eV": 0.01}, "ground_state": {"method": "r²SCAN+rVV10", "program": "dft", "energy_above_hull_meV_per_atom": 115, "magnetic_order": "antiferromagnetic"}, "notes_on_the_results": {"notes": ["Holes: 3.03 mₑ at 3° from [01−1], 23.4 at 6° from a and 66 at 20° from [1−1−1], with a harmonic mean of 7.74. Their density-of-states mass, with all bands and valleys, is 8.66 mₑ. At the edge's own wavevector, the next band of its spin lies 0.08 eV lower. Among the states within 0.1 eV of the edge, that vertical distance falls to about 0.01 eV.", "The gap of these bands, 0.36 eV, is well under HSE06's, 0.91, but HSE06 can overstate the gaps of such compounds, so either may be the nearer.", "The real crystal may be a metal, without these band edges.", "The magnetic cell is twice as large as the crystal's primitive cell. That folds the bands, so the next band can be the same one, brought from another wavevector."], "on_the_method": {"known_error": "We have no test on magnets or on bands as narrow as its electrons' and holes', whose masses depend strongly on the functional, and whose real carriers often hop as small polarons."}}, "run_times": {"this_property": ["r²SCAN+rVV10 single point with band energies, 6 runs (24 atoms, 60 k-points, spin-polarised): from 14 s (bands at 1 k-point) to 4.0 min (bands at 320 k-points) on 16 vCPUs, summing to 11 min.", "BoltzTraP2, band interpolation and Boltzmann transport (24 atoms, 18 bands, 514 irreducible k-points): 7 s on 4 vCPUs (Intel Xeon).", "Together these used 3.0 vCPU-hours."]}}